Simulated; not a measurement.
{"formula": "Mg2Pt8As", "space_group": "P4/mmm", "property": "electric field gradients and quadrupole couplings", "method": {"name": "r²SCAN", "program": "dft", "known_error": "In our tests on 74 crystals, 83 quadrupole couplings of various elements lay typically 10% from the measured ones, and within 25% four times in five, though small ones can be far off."}, "notes": ["The gradients are for atoms at rest. Vzz is the tensor's principal value of largest size. A coupling is the size of eQVzz/h, for the isotope's tabulated quadrupole moment Q (Stone, IAEA, INDC(NDS)-0833, 2021). A site's number counts its element's sites in the structure's order.", "Spin–orbit coupling is left out, which can move the gradients at and beside Pt. In our tests it moved some heavy elements' by next to nothing, and Bi's in Bi₂Se₃ by over half."], "caution": "Some of these results are doubtful; see the notes after them.", "structure": {"cell": {"a": 3.935, "c": 11.099}, "sites": [["Mg", "2g", 0, 0, 0.3209], ["Pt", "2e", 0, 0.5, 0.5], ["Pt", "2h", 0.5, 0.5, 0.3247], ["Pt", "4i", 0, 0.5, 0.144], ["As", "1c", 0.5, 0.5, 0]], "relaxed_in": "r²SCAN", "starting_structure": "a guess, made by putting other elements into another crystal's structure, and relaxing or resizing it with learned potentials"}, "values": {"sites": {"Mg": {"Vzz_1e21_V_per_m2": 0.01}, "Pt1": {"Vzz_1e21_V_per_m2": null}, "Pt2": {"Vzz_1e21_V_per_m2": null}, "Pt3": {"Vzz_1e21_V_per_m2": null}, "As": {"Vzz_1e21_V_per_m2": 3.62, "asymmetry": 0.0, "Vzz_axis": "along c", "isotope": "75As", "quadrupole_coupling_size_MHz": 27.2, "highest_NQR_line_MHz": 13.6}}}, "ground_state": {"method": "r²SCAN", "program": "dft", "energy_above_hull_meV_per_atom": 8, "magnetic_order": "none"}, "notes_on_the_results": {"notes": ["In 10²¹ V/m², Vzz comes out as −7.3 (asymmetry 0.63) at Pt1, −6.48 (asymmetry 0.00) at Pt2 and +4.92 (asymmetry 0.14) at Pt3. That isn't given as a value, since it's what is left of large parts that cancel, on which our codes have disagreed.", "By Löwdin's projections, As's p orbital along the axis of Vzz holds 1.15 electrons, and the two across it 1.21 each on average. These counts move charge from anions to cations, so they compare only between sites with like neighbours, and to about 0.03 electron. In our tests an imbalance of under 0.2 electron followed the gradient poorly.", "At Mg, a coarser mesh of k-points may change the gradient by up to a quarter, or by 0.04 × 10²¹ V/m² where it is small.", "At Mg the asymmetry comes out as 0.00, and 25Mg's coupling and highest NQR line as 0.029 and 0.009 MHz. Only Vzz is given as a value, and it shows only that the gradient is near zero, since in a metal so small a one may be mostly the k-mesh's noise."]}, "run_times": {"this_property": ["r²SCAN single point with electric field gradients (11 atoms, 1,024 k-points): 15 s on 16 vCPUs (AMD EPYC).", "r²SCAN single point with electric field gradients (11 atoms, 486 k-points): 21 s on 4 vCPUs (AMD EPYC).", "r²SCAN single point (11 atoms, 486 k-points): 30 s on 4 vCPUs (AMD EPYC).", "Together these used 7.4 vCPU-minutes."]}}